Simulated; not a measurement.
{"formula": "CaCu2GeS4", "space_group": "I-42m", "property": "relaxed structure and formation energy", "method": {"name": "r²SCAN", "program": "dft", "known_error": "On compounds other than oxides and halides in our tests, it missed measured formation enthalpies by 0.06 eV per atom and volumes by 1.6% on average. Its competing phases and elements may have used any of our builds. Put on one zero, their energies agreed within 0.13 meV per atom in nine of ten, but about one magnetic run in fifty ended in another state."}, "notes": ["A learned potential took the relaxation's first steps, and DFT finished it. No distortion of lower symmetry was looked for, except any that an order of spins or orbitals brings, so the crystal may be unstable against one.", "The hull is built from a list of measured and predicted phases of these elements, in the same method. Most of those were relaxed by a learned potential and then loosely by DFT, which in a few left the potential's cell as it was.", "In our tests the cohesive energies of 22 transition metals missed by 0.4 eV per atom on average, and a compound carries its elements' errors in proportion.", "The formation energy is relative to fcc Ca, fcc Cu, diamond Ge and orthorhombic S₈.", "Our list of phases has no other structure of this formula, so none was compared.", "r²SCAN puts Cu's and Ag's filled d levels too high, so such a compound's gap is typically 0.6 to 1.1 eV too narrow, and can close."], "structure": {"cell": {"a": 5.884, "c": 9.432}, "sites": [["Ca", "2a", 0, 0, 0], ["Cu", "4d", 0, 0.5, 0.25], ["Ge", "2b", 0, 0, 0.5], ["S", "8i", 0.2134, 0.2134, 0.3579]], "relaxed_in": "r²SCAN", "before_relaxation": {"source": "a calculated one from the Alexandria database", "space_group": "I-42m", "cell": {"a": 5.871, "c": 9.732}, "sites": [["Ca", "2a", 0, 0, 0], ["Cu", "4d", 0, 0.5, 0.25], ["Ge", "2b", 0, 0, 0.5], ["S", "8i", 0.2151, 0.2151, 0.3588]]}}, "values": {"formation_energy_eV_per_atom": -0.867, "energy_above_hull_meV_per_atom": 65, "cohesive_energy_eV_per_atom": 4.06, "band_gap_eV": 1.61, "gap_is_direct": false, "least_direct_gap_eV": 1.68, "density_g_per_cm3": 3.74, "volume_Å3_per_atom": 20.41, "magnetic_order": "none", "dimensions_of_bonding": 3, "is_polar": false, "nearest_neighbours_Å": {"Ge–S": 2.22, "Cu–S": 2.34, "Ca–S": 2.74}, "neighbours": {"Ca": "4 S at 2.74 Å [CaS₄ tetrahedron, angles 104 to 121°]", "Cu": "4 S at 2.34 Å [CuS₄, with angles of 101 and 128°]", "Ge": "4 S at 2.22 Å [GeS₄ tetrahedron]", "S": "1 Ge at 2.22 Å, 2 Cu at 2.34 Å and 1 Ca at 2.74 Å"}, "shortest_distances_of_other_pairs_Å": {"Ca–Cu": 3.77, "Cu–Ge": 3.77}, "lowest_mixture_of_other_formulas": [{"formula": "Cu5Ge2S7", "space_group": "C2", "share_of_atoms": 0.7, "formation_energy_eV_per_atom": -0.427, "structure_is_by_analogy": true}, {"formula": "CaS", "space_group": "Fm-3m", "share_of_atoms": 0.2, "formation_energy_eV_per_atom": -2.461, "structure_is_from": "the Materials Project"}, {"formula": "Ca2GeS4", "space_group": "Pnma", "share_of_atoms": 0.087, "formation_energy_eV_per_atom": -1.609, "structure_is_from": "the Materials Project"}, {"formula": "Ge", "share_of_atoms": 0.013}], "energy_above_that_mixture_meV_per_atom": 65}, "notes_on_the_results": {"notes": ["Through its 4 S, Ca shares corners with 8 Cu and 4 Ge. Through its 4 S, Cu shares corners with 4 Ca, 4 Cu (Cu–S–Cu 126°) and 4 Ge. Through its 4 S, Ge shares corners with 4 Ca and 8 Cu.", "No moments survive from a start with parallel spins.", "The band gap is indirect, from the zone-boundary point k = (0.5, 0.5, 0) to the zone-boundary point k = (0, 0, 1). The least direct gap lies at Γ. Here k is in the reciprocal axes of the conventional cell."]}, "run_times": {"relaxation_and_ground_state": ["The learned potential PET-MAD, first guess at the structure, which DFT may not use (8 atoms): 11 s on 4 vCPUs (AMD EPYC).", "r²SCAN single point, 2 runs (8 atoms): 11 s (75 k-points, spin-polarised) and 11 s (245 k-points) on 4 vCPUs (AMD EPYC).", "r²SCAN relaxation (8 atoms, 75 k-points, 5 steps): 11 s on 4 vCPUs (AMD EPYC).", "r²SCAN single point with band energies, 3 runs (8 atoms, 75 k-points): from 7 s (bands at 6 k-points) to 17 s (bands at 60 k-points) on 4 vCPUs (AMD EPYC), summing to 33 s.", "Together these used 5.1 vCPU-minutes."]}}